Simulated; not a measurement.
{"material": "amorphous Sb₂₆Se₅₂S₂₂", "nominal_atomic_percent": {"S": 22.0, "Sb": 26.0, "Se": 52.0}, "how_its_cells_were_made": "A learned potential (a NEP) cooled 6 melts of about 100 atoms (starting temperature 1200 K) at 0.7 K/ps, under 0.3 GPa, and another, PET-MAD, annealed them. VASP, in r²SCAN+rVV10 without spin, then relaxed each glass's atoms and volume at 0 K. The melts were cooled under a load, which was chosen to bring six trial glasses near their measured densities. So fast a quench leaves more disorder than a real glass has, and the composition may really crystallise or unmix.", "cell": "Number 4 of 6. One cell's values scatter about the glass's.", "atoms_in_the_cell": {"S": 22, "Sb": 26, "Se": 52}, "structure": {"method": "A learned potential's quench, last relaxed in r²SCAN+rVV10 by our DFT code.", "cubic_cell_side_angstrom": 14.275, "positions_angstrom": {"S": [[10.25, 9.1, 13.59], [8.65, 10.61, 11.1], [3.87, 1.6, 13.11], [2.19, 13.38, 6.98], [6.45, 1.43, 10.93], [5.33, 1.24, 7.02], [10.49, 1.2, 7.17], [3.78, 9.8, 1.81], [14.03, 1.74, 6.47], [0.44, 11.97, 1.95], [2.48, 3.8, 1.47], [6.14, 9.34, 13.68], [0.12, 6.39, 1.42], [7.28, 0.36, 0.04], [10.4, 6.54, 1.96], [7.9, 3.93, 2.76], [12.18, 12.35, 13.36], [11.6, 4.51, 5.96], [6.68, 7.79, 2.68], [10.29, 8.16, 5.31], [9.52, 12.51, 8.09], [13.72, 8.74, 12.46]], "Sb": [[12.27, 7.32, 0.4], [12.67, 12.85, 7.46], [6.48, 13.86, 2.28], [13.28, 4.56, 11.07], [7.43, 7.18, 13.9], [6.43, 3.45, 0.03], [11.35, 13.44, 11.34], [2.95, 10.7, 3.96], [4.35, 7.05, 2.97], [12.71, 5.66, 4.06], [10.06, 11.58, 0.31], [11.55, 9.65, 11.56], [7.59, 5.98, 4.25], [11.85, 2.14, 5.29], [1.1, 9.95, 11.04], [5.33, 13.9, 12.96], [1.82, 3.23, 3.85], [9.39, 13.71, 5.7], [10.06, 4.1, 1.59], [3.12, 1.12, 1.16], [1.65, 9.62, 0.47], [6.38, 9.37, 11.28], [0.17, 4.08, 0.3], [13.92, 0.03, 2.48], [8.42, 1.31, 9.32], [6.45, 9.91, 5.11]], "Se": [[2.37, 7.46, 13.45], [7.45, 7.28, 7.1], [1.32, 4.48, 12.2], [6.54, 1.78, 5.33], [13.53, 10.64, 3.27], [12.44, 8.05, 5.38], [3.64, 2.78, 7.1], [7.66, 3.66, 8.36], [1.0, 5.16, 6.95], [4.97, 1.98, 2.82], [1.7, 6.92, 8.33], [13.95, 13.44, 10.57], [0.72, 0.66, 0.18], [13.4, 2.44, 8.52], [8.74, 11.08, 4.03], [7.47, 7.04, 11.22], [2.13, 11.38, 12.91], [11.69, 12.77, 5.02], [12.22, 10.29, 8.0], [6.33, 12.33, 8.64], [6.75, 10.15, 7.76], [1.0, 6.07, 4.76], [13.62, 3.07, 3.06], [4.18, 12.95, 0.98], [2.87, 13.62, 9.06], [3.74, 8.53, 5.15], [8.83, 4.22, 13.6], [11.86, 5.15, 13.15], [10.89, 1.44, 12.47], [4.26, 11.83, 9.66], [0.39, 1.36, 10.14], [4.03, 6.8, 8.11], [10.24, 2.66, 10.55], [0.71, 11.75, 6.8], [5.18, 5.24, 4.71], [1.97, 0.47, 3.67], [10.82, 7.32, 10.48], [8.2, 3.49, 6.14], [10.68, 14.01, 1.4], [9.72, 7.32, 7.34], [6.33, 3.53, 11.6], [3.36, 3.36, 9.31], [9.86, 10.42, 7.6], [5.06, 12.08, 4.7], [8.45, 12.31, 12.47], [2.95, 8.13, 11.3], [11.92, 9.89, 1.74], [7.69, 11.25, 1.94], [5.25, 5.78, 14.13], [4.67, 5.28, 9.81], [9.23, 0.66, 2.97], [12.9, 6.74, 9.58]]}}, "density": {"method": "The volume that VASP's r²SCAN+rVV10 gave after the learned potential's quench.", "known_error": "It was about 4% under the measured density in 32 chalcogenide glasses and films.", "g_per_cm3": 4.55}, "thermal_conductivity": {"method": "Calculated by the harmonic theory of Allen and Feldman, in r²SCAN+rVV10 without spin, by our plane-wave PAW DFT code. That relaxed the cell's atoms again at its volume, to 0.003 eV/Å, and found its force constants by perturbation theory, at 300 eV and Γ. They were interpolated to 4×4×4 wavevectors. The long-ranged forces of the Born charges are left out in this cell, where the filled and empty levels at that k-point, which may be a defect's, lie within 0.5 eV, and the levels there are smeared by 0.05 eV. A mode's diffusivity sums its couplings to the others by the heat flux, and we gave that sum's delta function a Gaussian's standard deviation of 0.38 meV, which is four spacings of the lower half of the modes. The modes have Bose–Einstein statistics, and the structure is frozen at every temperature. Anharmonicity, the long free paths of sound waves, any electrons' heat and a film's interfaces are left out.", "known_error": "It usually reads low, and it failed its check on changes. For about 35 chalcogenide glasses and films at room temperature, it gave a median of about 0.75 of the measured value, and 0.6 to 1.15 for eight in ten. Most bulk selenides read about 0.7, as did Ge₂Sb₂Te₅, the best-measured film, while one laboratory's films and two Te-rich glasses mostly read high. It followed the changes among bulk Ge–Ga–Se glasses, but among like tellurides it did worse than assuming none. Other temperatures are unchecked, and many such glasses soften or crystallise below 600 K.", "at_300_k_w_per_m_k": 0.152, "along_x_y_and_z_at_300_k_w_per_m_k": [0.171, 0.149, 0.135], "by_temperature_w_per_m_k": {"100 K": 0.139, "150 K": 0.147, "200 K": 0.15, "250 K": 0.151, "300 K": 0.152, "400 K": 0.153, "500 K": 0.153, "600 K": 0.153}}, "run_times": ["r²SCAN+rVV10 relaxation, perturbation theory and Allen–Feldman sums in our DFT code (100 atoms): 890 s on 16 vCPUs (AMD EPYC)."]}